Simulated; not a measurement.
{"material": "amorphous SiO₂/largely crystalline HfO₂ with an oxide layer of 75% W and 25% Nb", "family": "dipole layers between amorphous silica and largely crystalline hafnia", "design": {"dopant": "W", "codopant": "Nb", "share": 25}, "added_cations_1e14_per_cm2": {"Nb": 1.81, "W": 5.44}, "method": "Learned potentials made this structure. NEP89 quenched the two films, and PET-MAD relaxed them, and then, with every mass set to 25 u, melted the middle of the stack at 5000 K, held it at 3200 K for 4.5 ps, cooled it to 1400 K in 9 ps and then to 100 K, and relaxed it. r²SCAN at 500 eV (PAW, Γ point, dipole correction) then relaxed it for up to 12 steps, towards 0.12 eV/Å. Atoms tagged 0 stayed where the potentials put them, and those tagged 2 moved as one body. The undoped stacks' and crystalline oxides' values were calculated beforehand in the DFT code, with the same PAW files. A threshold shift is the vacuum step of a blank, which is the same stack with a layer of HfO₂, less this stack's.", "check_against_measurements": "This method missed its check: for six elements, differences between mean shifts were 0.32 V off, where 0.25 was allowed and predicting no change gives 0.44. That supports a large change's direction, and not its size. The other quantities are unchecked. No measured shift was compared for Nb. No measured shift was compared for W.", "limits": "There is no silicon channel, gate metal or fixed charge, and the layer was put at the interface by hand. The potentials have no explicit long-range electrostatics. PET-MAD's energies favour large dipoles more than r²SCAN's do, so it probably exaggerates differences between layers. The slab's free faces can set its gap. The melt's height is fixed by an assumed volume for each oxide, which the added thickness mostly repeats.", "note": "This is one small glass. Its step scatters from glass to glass by 0.6 to 1.2 V, depending on the layer, so only the mean of many is a prediction. A state's shares are as the DFT code divides it among the atoms, and another division would give other shares.", "zero_of_the_shifts": "The blank only adds HfO₂ to HfO₂, which should shift nothing, yet its vacuum step lies 0.26 ± 0.05 V from that of the stack with no layer, for an unknown cause. So the zero of these shifts is unsure by about that much, and those from the blank were mostly more negative than the measured ones. This layer's mean shift is negative from the blank and positive from the stack with no layer, so the calculation doesn't show which way it moves a threshold.", "threshold_shift_of_all_cells_V": {"mean": -0.154, "standard_error": 0.077, "cells": 127, "mean_from_the_stack_with_no_layer": 0.11}, "r2SCAN": {"vacuum_step_hafnia_less_silica_eV": -1.326, "slab_gap_eV": 3.089, "highest_filled_state_shares": {"O": 0.95, "Si": 0.0, "Hf": 0.05, "W": 0.0, "Nb": 0.0}, "lowest_empty_state_shares": {"O": 0.38, "Si": 0.0, "Hf": 0.06, "W": 0.56, "Nb": 0.0}, "threshold_shift_V": -0.58, "largest_force_left_eV_per_angstrom": 0.069, "dopants": {"Nb": {"effective_coordination_number": 4.75, "oxygen_bond_angstrom": 1.924, "share_of_its_oxygens_on_Si": 0.45, "share_of_its_oxygens_on_Hf": 0.18}, "W": {"effective_coordination_number": 5.15, "oxygen_bond_angstrom": 1.875, "share_of_its_oxygens_on_Si": 0.03, "share_of_its_oxygens_on_Hf": 0.79}}, "Si_O_Si_bridges": 45, "oxygens_on_one_Si": 6, "O_O_bonds": 0}, "structure_from_the_learned_potentials": {"cell_angstrom": [10.5, 10.5, 31.0], "elements": "O O O O O Si O Si O O O O Si O Si O Si O Si O O O O Si O Si Si Si O Si O O O Si O Si Si O Si Si O O Si O O Si O Si O O O O O O O Si Si O O O O Si O O O O O O Si O O Si O Hf O O O O Hf Hf O O Hf O O Hf O O Hf O Hf O O O O O Hf O Hf O O O O O O O Hf O O O Hf Hf Hf O O Hf O Hf Hf O O O Hf Hf Hf O O O O O O Hf Hf Hf O O Hf O O O O O O Hf W O O O Nb O W O O O O Nb W W O O O O O O O O O O O O O W O W O", "tags": "0001011101010110011000000001011011100000001011011100110001011111101111011222212112112211212122221211222212212112211212122211112221121112111112121111111111111111111111111111111", "positions_angstrom": [[1.98, 3.914, 8.119], [7.871, 2.614, 8.237], [5.545, 5.747, 6.741], [5.081, 8.177, 10.586], [4.013, 0.08, 6.16], [1.129, 1.821, 12.048], [8.341, 3.35, 18.311], [0.734, 4.968, 11.827], [9.98, 6.447, 5.359], [9.431, 2.026, 15.252], [4.756, 4.007, 8.508], [6.087, 1.872, 9.676], [0.583, 4.335, 8.848], [7.025, 9.794, 9.922], [4.775, 8.69, 12.094], [0.914, 9.46, 9.098], [7.845, 2.907, 6.622], [1.06, 3.414, 12.112], [1.883, 0.136, 9.65], [8.814, 4.104, 6.1], [8.344, 1.584, 5.786], [6.611, 7.559, 8.418], [1.002, 4.284, 5.705], [5.262, 9.753, 6.777], [1.362, 9.98, 6.584], [8.335, 0.04, 6.308], [10.143, 5.045, 6.199], [9.169, 1.592, 13.737], [5.351, 8.254, 6.153], [5.466, 4.687, 12.512], [10.477, 1.158, 12.924], [2.798, 0.661, 8.412], [9.71, 5.205, 12.36], [7.078, 0.822, 10.447], [10.089, 7.658, 19.79], [9.176, 7.733, 5.997], [5.084, 4.227, 6.939], [10.095, 8.07, 7.294], [2.203, 3.553, 6.531], [0.196, 9.522, 7.65], [6.27, 3.27, 6.371], [4.989, 9.603, 8.364], [3.578, 0.829, 11.6], [9.394, 0.018, 7.564], [8.616, 1.299, 10.28], [4.986, 3.057, 9.879], [2.123, 1.965, 6.226], [3.069, 6.636, 13.269], [8.496, 2.88, 13.01], [5.29, 4.186, 10.986], [6.756, 10.362, 6.648], [8.835, 9.25, 5.38], [2.922, 6.898, 17.955], [6.161, 8.647, 12.935], [10.26, 2.956, 9.021], [2.582, 0.539, 6.813], [6.294, 7.138, 6.87], [2.968, 10.107, 10.703], [7.734, 7.048, 6.19], [3.388, 8.099, 12.632], [8.319, 3.899, 10.573], [8.395, 4.264, 12.172], [7.052, 5.049, 12.63], [1.805, 5.936, 12.516], [1.074, 1.256, 10.512], [10.331, 5.324, 7.802], [3.848, 2.115, 10.63], [0.811, 5.146, 10.214], [8.773, 2.722, 9.551], [7.769, 9.818, 19.828], [3.7, 4.014, 6.122], [5.944, 8.736, 9.343], [6.963, 7.22, 20.147], [1.86, 7.229, 24.113], [5.358, 0.546, 25.641], [0.11, 0.859, 23.815], [5.357, 3.353, 25.579], [0.323, 5.176, 20.477], [8.861, 1.979, 24.108], [6.955, 4.713, 17.645], [5.814, 9.407, 15.358], [1.858, 0.546, 25.636], [7.1, 3.433, 21.507], [8.822, 7.479, 21.966], [5.361, 8.606, 25.587], [5.361, 7.23, 24.118], [9.188, 0.721, 18.246], [1.9, 10.012, 21.892], [3.611, 9.895, 25.213], [1.827, 7.362, 21.863], [0.112, 9.897, 25.211], [7.257, 1.794, 20.167], [3.609, 0.86, 23.821], [8.86, 5.794, 25.638], [5.355, 5.792, 25.641], [7.114, 8.638, 23.636], [3.688, 3.44, 21.424], [0.11, 6.112, 23.819], [5.325, 0.943, 19.991], [5.423, 7.415, 22.029], [1.858, 5.793, 25.634], [3.609, 6.113, 23.818], [1.856, 3.353, 25.574], [7.109, 6.114, 23.826], [4.618, 10.359, 12.391], [3.603, 3.383, 23.624], [0.107, 4.642, 25.203], [3.311, 5.202, 20.444], [0.109, 8.633, 23.633], [10.4, 10.158, 19.929], [0.006, 3.48, 21.512], [3.606, 4.643, 25.205], [5.358, 1.979, 24.112], [8.752, 4.643, 21.782], [5.564, 4.805, 16.04], [7.111, 9.896, 25.217], [4.125, 2.453, 19.786], [1.858, 1.978, 24.105], [8.814, 6.091, 20.355], [1.863, 8.604, 25.582], [8.858, 3.355, 25.577], [0.105, 3.384, 23.62], [9.527, 9.037, 18.361], [1.59, 7.214, 16.409], [0.315, 8.884, 21.504], [8.97, 10.146, 21.919], [7.108, 3.387, 23.626], [7.11, 0.864, 23.827], [8.861, 8.605, 25.59], [8.815, 2.149, 22.015], [0.124, 8.488, 16.89], [7.108, 4.644, 25.21], [7.109, 8.766, 21.529], [3.494, 8.94, 21.496], [1.956, 8.492, 19.652], [8.864, 0.547, 25.638], [1.807, 6.428, 19.79], [1.858, 2.732, 21.89], [5.384, 2.212, 21.97], [8.289, 4.91, 16.07], [0.232, 5.892, 15.528], [3.618, 8.637, 23.631], [10.159, 2.185, 20.049], [8.861, 7.232, 24.118], [8.95, 0.825, 20.446], [10.464, 3.39, 17.009], [4.468, 5.888, 12.875], [6.723, 0.96, 11.992], [6.48, 10.465, 13.622], [8.322, 0.185, 13.802], [5.377, 6.104, 20.335], [5.83, 1.39, 14.599], [2.536, 1.354, 12.701], [6.731, 2.763, 16.682], [5.305, 5.707, 18.589], [8.67, 2.054, 17.019], [6.499, 9.714, 16.97], [9.921, 5.067, 16.903], [5.399, 9.965, 21.467], [8.704, 5.902, 18.252], [3.81, 2.684, 16.083], [5.749, 0.496, 18.054], [5.157, 8.518, 17.815], [5.399, 4.766, 21.677], [4.147, 7.54, 20.026], [3.75, 10.118, 19.575], [7.688, 0.43, 16.35], [7.784, 8.522, 17.443], [7.05, 4.786, 19.928], [5.048, 3.544, 13.582], [0.789, 5.921, 17.975], [3.437, 8.711, 18.348], [2.728, 6.829, 14.818], [5.296, 3.121, 15.4], [2.637, 9.17, 16.849]]}, "structure_after_r2SCAN": {"cell_angstrom": [10.5, 10.5, 31.0], "elements": "O O O O O Si O Si O O O O Si O Si O Si O Si O O O O Si O Si Si Si O Si O O O Si O Si Si O Si Si O O Si O O Si O Si O O O O O O O Si Si O O O O Si O O O O O O Si O O Si O Hf O O O O Hf Hf O O Hf O O Hf O O Hf O Hf O O O O O Hf O Hf O O O O O O O Hf O O O Hf Hf Hf O O Hf O Hf Hf O O O Hf Hf Hf O O O O O O Hf Hf Hf O O Hf O O O O O O Hf W O O O Nb O W O O O O Nb W W O O O O O O O O O O O O O W O W O", "tags": "0001011101010110011000000001011011100000001011011100110001011111101111011222212112112211212122221211222212212112211212122211112221121112111112121111111111111111111111111111111", "positions_angstrom": [[1.98, 3.914, 8.119], [7.871, 2.614, 8.237], [5.545, 5.747, 6.741], [5.062, 8.116, 10.559], [4.013, 0.08, 6.16], [1.195, 1.776, 12.054], [8.53, 2.577, 18.465], [0.813, 4.915, 11.843], [9.98, 6.447, 5.359], [9.725, 1.796, 15.349], [4.756, 4.007, 8.508], [6.119, 1.809, 9.688], [0.583, 4.335, 8.848], [7.014, 9.741, 9.954], [4.804, 8.616, 12.075], [0.914, 9.46, 9.098], [7.845, 2.907, 6.622], [1.168, 3.369, 12.115], [1.9, 0.116, 9.648], [8.814, 4.104, 6.1], [8.344, 1.584, 5.786], [6.611, 7.559, 8.418], [1.002, 4.284, 5.705], [5.262, 9.753, 6.777], [1.362, 9.98, 6.584], [8.335, 0.04, 6.308], [10.143, 5.045, 6.199], [9.288, 1.522, 13.832], [5.351, 8.254, 6.153], [5.606, 4.565, 12.553], [10.524, 1.115, 12.9], [2.798, 0.661, 8.412], [9.806, 5.133, 12.412], [7.112, 0.766, 10.472], [10.633, 7.047, 19.996], [9.176, 7.733, 5.997], [5.084, 4.227, 6.939], [10.095, 8.07, 7.294], [2.203, 3.553, 6.531], [0.196, 9.522, 7.65], [6.27, 3.27, 6.371], [4.989, 9.603, 8.364], [3.628, 0.767, 11.584], [9.394, 0.018, 7.564], [8.649, 1.209, 10.224], [5.027, 3.012, 9.872], [2.123, 1.965, 6.226], [3.196, 6.509, 13.27], [8.588, 2.856, 13.208], [5.403, 4.065, 11.028], [6.756, 10.362, 6.648], [8.835, 9.25, 5.38], [3.509, 6.293, 18.118], [6.182, 8.532, 12.916], [10.26, 2.956, 9.021], [2.582, 0.539, 6.813], [6.294, 7.138, 6.87], [2.99, 10.06, 10.686], [7.734, 7.048, 6.19], [3.453, 7.995, 12.659], [8.388, 3.76, 10.679], [8.499, 4.181, 12.259], [7.166, 5.004, 12.657], [1.89, 5.869, 12.546], [1.115, 1.241, 10.514], [10.331, 5.324, 7.802], [3.888, 2.067, 10.624], [0.838, 5.118, 10.23], [8.789, 2.661, 9.554], [8.406, 9.143, 20.051], [3.7, 4.014, 6.122], [5.93, 8.717, 9.34], [7.571, 6.585, 20.348], [2.49, 6.538, 24.335], [5.987, -0.145, 25.863], [0.739, 0.168, 24.037], [5.986, 2.662, 25.801], [0.95, 4.538, 20.714], [9.49, 1.288, 24.33], [7.469, 4.156, 17.725], [6.304, 9.063, 15.421], [2.487, -0.145, 25.858], [7.723, 2.772, 21.738], [9.426, 6.797, 22.197], [5.991, 7.915, 25.809], [5.99, 6.539, 24.34], [9.738, 0.079, 18.372], [2.535, 9.338, 22.11], [4.24, 9.204, 25.435], [2.45, 6.688, 22.078], [0.741, 9.206, 25.433], [7.869, 1.1, 20.443], [4.239, 0.169, 24.043], [9.49, 5.102, 25.86], [5.984, 5.101, 25.863], [7.743, 7.947, 23.858], [4.305, 2.786, 21.648], [0.739, 5.421, 24.041], [5.926, 0.291, 20.218], [6.035, 6.736, 22.246], [2.488, 5.102, 25.856], [4.239, 5.422, 24.04], [2.486, 2.662, 25.796], [7.738, 5.423, 24.048], [4.683, 10.284, 12.348], [4.232, 2.692, 23.846], [0.736, 3.951, 25.425], [3.939, 4.558, 20.674], [0.739, 7.942, 23.855], [11.016, 9.545, 20.119], [0.642, 2.821, 21.726], [4.235, 3.952, 25.427], [5.988, 1.287, 24.334], [9.391, 3.958, 22.014], [6.126, 4.569, 16.148], [7.74, 9.205, 25.439], [4.721, 1.796, 20.018], [2.488, 1.287, 24.327], [9.434, 5.426, 20.595], [2.492, 7.913, 25.804], [9.488, 2.663, 25.799], [0.734, 2.693, 23.842], [10.032, 8.436, 18.569], [2.112, 6.655, 16.607], [0.951, 8.234, 21.697], [9.612, 9.494, 22.145], [7.737, 2.696, 23.848], [7.739, 0.173, 24.049], [9.491, 7.914, 25.812], [9.472, 1.471, 22.238], [0.631, 7.831, 17.107], [7.737, 3.952, 25.432], [7.738, 8.1, 21.749], [4.129, 8.256, 21.714], [2.558, 7.82, 19.898], [9.494, -0.144, 25.86], [2.435, 5.767, 19.995], [2.481, 2.063, 22.105], [5.995, 1.547, 22.188], [8.892, 4.403, 16.27], [0.892, 5.205, 15.733], [4.248, 7.945, 23.853], [10.725, 1.58, 20.221], [9.49, 6.541, 24.34], [9.579, 0.178, 20.67], [10.895, 2.75, 17.366], [4.559, 5.739, 12.844], [6.814, 0.895, 12.033], [6.558, 10.322, 13.632], [8.373, 0.162, 13.866], [6.001, 5.444, 20.566], [5.786, 1.101, 14.68], [2.598, 1.282, 12.7], [7.068, 2.351, 16.624], [5.879, 5.028, 18.826], [9.154, 1.454, 17.172], [7.021, 9.215, 17.038], [10.516, 4.462, 17.121], [6.032, 9.294, 21.681], [9.287, 5.167, 18.505], [4.136, 2.703, 16.266], [6.388, -0.079, 18.265], [5.713, 7.975, 17.875], [6.006, 4.107, 21.921], [4.798, 6.907, 20.204], [4.372, 9.459, 19.788], [8.202, -0.045, 16.41], [8.333, 8.037, 17.485], [7.658, 4.169, 20.22], [5.328, 3.441, 13.693], [1.356, 5.302, 18.202], [4.032, 8.084, 18.541], [3.007, 6.629, 14.85], [5.63, 2.936, 15.497], [3.147, 8.63, 17.13]]}, "run_times": ["melt and quench of 2 cells with the learned potential PET-MAD, 64 runs (175 atoms): 2,221 to 6,387 s each on 4 vCPUs (AMD EPYC, Intel Xeon).", "r²SCAN relaxation, 128 runs (175 atoms): 112 to 1,471 s each on 16 vCPUs (AMD EPYC, Intel Xeon).", "HSE06 single point, 4 runs (175 atoms): 628 to 1,194 s each on 16 vCPUs (AMD EPYC, Intel Xeon)."]}